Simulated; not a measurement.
{"formula": "EuO", "space_group": "Fm-3m", "property": "sound speeds, the Debye temperature, and rough estimates of the thermal conductivity", "method": {"name": "Christoffel's equation for sound, starting from the crystal as relaxed in rev-vdW-DF2", "program": "VASP 6.6.1", "run_in": "rev-vdW-DF2", "by_quantity": ["Debye temperature, longitudinal speed of sound, transverse speed of sound: rev-vdW-DF2, from the elastic constants"], "in_general": "The elastic constants, from strained cells in the ground state's own method, give the speeds and the Debye temperature. Cahill's model gives the conductivity of a glass, and Slack's formula a rough one for the crystal, with no scattering calculated and the anharmonicity guessed from Poisson's ratio. In our test on 51 measured crystals, with r²SCAN's elastic constants, Slack's was typically off by a factor of 2.6, either way. The ground state's own program gives the stresses. Our own scripts fit the elastic constants to them, and apply the published formulas.", "caveats": ["The ground state's runs didn't search the filling of the open d or f shell, so a state of lower energy, perhaps with a gap, may have been missed."]}, "values": {"longitudinal_sound_speed_of_a_polycrystal_in_km/s": 4.72, "shear_sound_speed_of_a_polycrystal_in_km/s": 2.77, "Debye_mean_of_the_sound_speeds_in_km/s": 3.05, "highest_sound_speed_in_any_direction_in_km/s": 5.06, "lowest_sound_speed_in_any_direction_in_km/s": 2.52, "acoustic_impedance_of_a_polycrystal_in_MRayl": 41.7, "Debye_temperature_from_the_elastic_constants_in_K": 362, "least_lattice_thermal_conductivity_at_300_K_by_Cahill's_model_in_W/(m_K)": 0.83, "lattice_thermal_conductivity_at_300_K_by_Slack's_formula_in_W/(m_K)": null}, "structure": {"cell": {"a": 5.016}, "sites": [["Eu", "4a", 0, 0, 0], ["O", "4b", 0.5, 0.5, 0.5]], "relaxed_in": "rev-vdW-DF2", "starting_structure": "a measured one from the Crystallography Open Database"}, "notes_on_the_results": {"notes": ["Sound, from the elastic constants by VASP's rev-vdW-DF2: in a polycrystal 4.72 km/s lengthwise and 2.77 in shear, from a bulk modulus of 107 GPa, a shear modulus of 67.7 GPa and a density of 8.84 g/cm³. Its acoustic impedance is 41.7 MRayl.", "The three waves' speeds in km/s are 5.06, 2.52 and 2.52 along a. Over all directions they range from 2.52 to 5.06.", "Debye temperature: 362 K, from a mean speed of 3.05 km/s, which is over the single crystal's directions and weights the slowest waves most.", "Cahill's model gives 0.83 W/(m K) at 300 K for the conductivity that its lattice would have as a glass, which is roughly the least that it could have.", "In rev-vdW-DF2 it is a metal, whose electrons carry and scatter heat, so Slack's estimate is left out."]}, "run_times": {"this_calculation": ["The learned potential PET-OMat, finite-difference Hessian to precondition DFT's relaxation, 3 runs (2 atoms): 1 s each on 4 vCPUs (AMD EPYC), summing to 3 s.", "VASP, rev-vdW-DF2 relaxation in a fixed cell for the elastic constants, 3 runs (2 atoms, 23×23×23 k-mesh, spin-polarised, 1 step): 86 s to 11 min each on 16 vCPUs (AMD EPYC), summing to 18 min.", "Together these used 4.7 vCPU-hours."]}}